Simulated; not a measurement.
{"series": "The ions of TiEtClₙ, in the gas", "what_changes": "the number of Cl ligands, n", "about": "These values are gathered from the members' own records, and the series may have further members that aren't given here. A pair of members is compared in the methods that have both. The methods disagree on it if two put it in opposite orders, each by more than any stated margin, and it's otherwise too close to tell if one is within that margin. Signs are counted likewise. A percentage is null where the mean size is within the margin. Agreement between methods doesn't show that they're right.", "quantities": [{"quantity": "the vertical ionisation energy, in eV", "methods_and_checks": ["Single points in PySCF, in a triple-zeta basis with diffuse functions (quadruple zeta for CCSD(T)), on ωB97X-D3(BJ) structures, with a shared spin–orbit shift and, unless the value is vertical, zero-point energy. A member may never have been made. The check that follows covers only the members that are marked as within it. On 24 measured vertical ionisation energies of transition metals' compounds (d⁰ and d¹⁰ halides and oxides, metallocenes and two carbonyls), ωB97M-V is off by a mean of 0.22 eV (2.3%), which passes the limit of 5% that was set beforehand, as do its trends."], "members": [{"member": "TiEt", "ωB97M-V": 6.18, "PBE0-D3(BJ)": 6.35, "r²SCAN-D4": 6.48, "B2GP-PLYP-D3(BJ)": 6.22, "CCSD(T)": 6.29}, {"member": "TiEtCl", "note": "TiEtCl has 1 further Ti–H contact at a bonding distance (2.10 Å). The lowest state of TiEtCl⁺ at the neutral's structure differs from the neutral's by more than one electron's orbital, so a spectrum's first strong band may be another's.", "ωB97M-V": 7.08, "PBE0-D3(BJ)": 7.08, "r²SCAN-D4": 7.06, "B2GP-PLYP-D3(BJ)": 7.1, "CCSD(T)": 7.09}, {"member": "TiEtCl2", "note": "TiEtCl2 has 1 further Ti–C contact at a bonding distance (2.44 Å) and 1 further Ti–H contact at a bonding distance (2.06 Å).", "ωB97M-V": 7.94, "PBE0-D3(BJ)": 7.82, "r²SCAN-D4": 7.55, "B2GP-PLYP-D3(BJ)": 7.66, "CCSD(T)": 7.73}, {"member": "TiEtCl3", "ωB97M-V": 10.16, "PBE0-D3(BJ)": 9.94, "r²SCAN-D4": 9.73, "B2GP-PLYP-D3(BJ)": 9.97, "CCSD(T)": 10.11}], "agreement": {"margin": 0.05, "all methods": {"on_each_member's_sign": {"agree": 4, "disagree": 0}, "on_each_pair's_order": {"agree": 6, "disagree": 0}}, "PBE0-D3(BJ) against ωB97M-V": {"on_each_member's_sign": {"agree": 4, "disagree": 0}, "on_each_pair's_order": {"agree": 6, "disagree": 0}, "mean_difference": -0.0425, "mean_absolute_difference_as_percent_of_the_mean_size": 1.6, "mean_absolute_difference_in_changes_between_members_as_percent_of_their_mean_size": 10.1}, "r²SCAN-D4 against ωB97M-V": {"on_each_member's_sign": {"agree": 4, "disagree": 0}, "on_each_pair's_order": {"agree": 6, "disagree": 0}, "mean_difference": -0.135, "mean_absolute_difference_as_percent_of_the_mean_size": 3.6, "mean_absolute_difference_in_changes_between_members_as_percent_of_their_mean_size": 20.0}, "B2GP-PLYP-D3(BJ) against ωB97M-V": {"on_each_member's_sign": {"agree": 4, "disagree": 0}, "on_each_pair's_order": {"agree": 6, "disagree": 0}, "mean_difference": -0.103, "mean_absolute_difference_as_percent_of_the_mean_size": 1.7, "mean_absolute_difference_in_changes_between_members_as_percent_of_their_mean_size": 9.1}, "CCSD(T) against ωB97M-V": {"on_each_member's_sign": {"agree": 4, "disagree": 0}, "on_each_pair's_order": {"agree": 6, "disagree": 0}, "mean_difference": -0.035, "mean_absolute_difference_as_percent_of_the_mean_size": 1.2, "mean_absolute_difference_in_changes_between_members_as_percent_of_their_mean_size": 8.0}}}, {"quantity": "the adiabatic ionisation energy, in eV", "methods_and_checks": ["Single points in PySCF, in a triple-zeta basis with diffuse functions (quadruple zeta for CCSD(T)), on ωB97X-D3(BJ) structures, with a shared spin–orbit shift and, unless the value is vertical, zero-point energy. A member may never have been made. Each ion has the lowest form that any start reached. Other isomers weren't searched for, and may lie lower. The check that follows covers only the members that are marked as within it. On 23 measured adiabatic ionisation energies of transition metals' compounds (small oxides, carbonyls, Cp compounds and three monofluorides), ωB97M-V is off by a mean of 0.22 eV (2.9%), which passes the limit of 5% that was set beforehand, as do its trends."], "members": [{"member": "TiEt", "note": "TiEt⁺ has 1 new Ti–C contact at a bonding distance (2.41 Å) and 1 new Ti–H contact at a bonding distance (2.01 Å). So this value isn't comparable with an intact ion's.", "ωB97M-V": 5.86, "PBE0-D3(BJ)": 6.01, "r²SCAN-D4": 6.1, "B2GP-PLYP-D3(BJ)": 5.94, "CCSD(T)": 5.97}, {"member": "TiEtCl", "note": "TiEtCl has 1 further Ti–H contact at a bonding distance (2.10 Å).", "ωB97M-V": 6.8, "PBE0-D3(BJ)": 6.78, "r²SCAN-D4": 6.77, "B2GP-PLYP-D3(BJ)": 6.8, "CCSD(T)": 6.79}, {"member": "TiEtCl2", "note": "TiEtCl2 has 1 further Ti–C contact at a bonding distance (2.44 Å) and 1 further Ti–H contact at a bonding distance (2.06 Å).", "ωB97M-V": 7.72, "PBE0-D3(BJ)": 7.6, "r²SCAN-D4": 7.38, "B2GP-PLYP-D3(BJ)": 7.45, "CCSD(T)": 7.51}, {"member": "TiEtCl3", "ωB97M-V": 9.32, "PBE0-D3(BJ)": 9.13, "r²SCAN-D4": 8.96, "B2GP-PLYP-D3(BJ)": 9.16, "CCSD(T)": 9.33}], "agreement": {"margin": 0.05, "all methods": {"on_each_member's_sign": {"agree": 4, "disagree": 0}, "on_each_pair's_order": {"agree": 6, "disagree": 0}}, "PBE0-D3(BJ) against ωB97M-V": {"on_each_member's_sign": {"agree": 4, "disagree": 0}, "on_each_pair's_order": {"agree": 6, "disagree": 0}, "mean_difference": -0.045, "mean_absolute_difference_as_percent_of_the_mean_size": 1.6, "mean_absolute_difference_in_changes_between_members_as_percent_of_their_mean_size": 9.9}, "r²SCAN-D4 against ωB97M-V": {"on_each_member's_sign": {"agree": 4, "disagree": 0}, "on_each_pair's_order": {"agree": 6, "disagree": 0}, "mean_difference": -0.123, "mean_absolute_difference_as_percent_of_the_mean_size": 3.3, "mean_absolute_difference_in_changes_between_members_as_percent_of_their_mean_size": 18.7}, "B2GP-PLYP-D3(BJ) against ωB97M-V": {"on_each_member's_sign": {"agree": 4, "disagree": 0}, "on_each_pair's_order": {"agree": 6, "disagree": 0}, "mean_difference": -0.0875, "mean_absolute_difference_as_percent_of_the_mean_size": 1.7, "mean_absolute_difference_in_changes_between_members_as_percent_of_their_mean_size": 10.7}, "CCSD(T) against ωB97M-V": {"on_each_member's_sign": {"agree": 4, "disagree": 0}, "on_each_pair's_order": {"agree": 6, "disagree": 0}, "mean_difference": -0.025, "mean_absolute_difference_as_percent_of_the_mean_size": 1.1, "mean_absolute_difference_in_changes_between_members_as_percent_of_their_mean_size": 8.7}}}, {"quantity": "the adiabatic electron affinity, in eV", "methods_and_checks": ["Single points in PySCF, in a triple-zeta basis with diffuse functions (quadruple zeta for CCSD(T)), on ωB97X-D3(BJ) structures, with a shared spin–orbit shift and, unless the value is vertical, zero-point energy. A member may never have been made. Each ion has the lowest form that any start reached. Other isomers weren't searched for, and may lie lower. The check that follows covers only the members that are marked as within it. On 36 measured adiabatic electron affinities of transition metals' compounds (mostly oxides and carbonyls, with only two halides), ωB97M-V is off by a mean of 0.20 eV (9.8%), which passes the limit of 12% that was set beforehand, as do its trends."], "members": [{"member": "TiEt", "ωB97M-V": 0.76, "PBE0-D3(BJ)": 0.58, "r²SCAN-D4": 0.53, "B2GP-PLYP-D3(BJ)": 0.69, "CCSD(T)": 0.89}, {"member": "TiEtCl", "note": "TiEtCl has 1 further Ti–H contact at a bonding distance (2.10 Å). TiEtCl⁻ has 1 stretched or broken Ti–H bond (3.25 Å). So this value isn't comparable with an intact ion's. The doublet of TiEtCl⁻ lies too close to its quartet to be sure of its spin.", "ωB97M-V": 0.67, "PBE0-D3(BJ)": 0.72, "r²SCAN-D4": 0.72, "B2GP-PLYP-D3(BJ)": 0.6, "CCSD(T)": 0.66}, {"member": "TiEtCl2", "note": "TiEtCl2 has 1 further Ti–C contact at a bonding distance (2.44 Å) and 1 further Ti–H contact at a bonding distance (2.06 Å). TiEtCl2⁻ has 1 stretched or broken Ti–H bond (3.30 Å). So this value isn't comparable with an intact ion's.", "ωB97M-V": 1.52, "PBE0-D3(BJ)": 1.41, "r²SCAN-D4": 1.27, "B2GP-PLYP-D3(BJ)": 1.38, "CCSD(T)": 1.33}, {"member": "TiEtCl3", "ωB97M-V": 2.39, "PBE0-D3(BJ)": 2.18, "r²SCAN-D4": 1.86, "B2GP-PLYP-D3(BJ)": 2.04, "CCSD(T)": 2.09}], "agreement": {"margin": 0.05, "all methods": {"on_each_member's_sign": {"agree": 4, "disagree": 0}, "on_each_pair's_order": {"agree": 5, "disagree": 1}}, "PBE0-D3(BJ) against ωB97M-V": {"on_each_member's_sign": {"agree": 4, "disagree": 0}, "on_each_pair's_order": {"agree": 5, "disagree": 1}, "mean_difference": -0.113, "mean_absolute_difference_as_percent_of_the_mean_size": 10.3, "mean_absolute_difference_in_changes_between_members_as_percent_of_their_mean_size": 14.4}, "r²SCAN-D4 against ωB97M-V": {"on_each_member's_sign": {"agree": 4, "disagree": 0}, "on_each_pair's_order": {"agree": 5, "disagree": 1}, "mean_difference": -0.24, "mean_absolute_difference_as_percent_of_the_mean_size": 19.9, "mean_absolute_difference_in_changes_between_members_as_percent_of_their_mean_size": 29.7}, "B2GP-PLYP-D3(BJ) against ωB97M-V": {"on_each_member's_sign": {"agree": 4, "disagree": 0}, "on_each_pair's_order": {"agree": 6, "disagree": 0}, "mean_difference": -0.158, "mean_absolute_difference_as_percent_of_the_mean_size": 11.8, "mean_absolute_difference_in_changes_between_members_as_percent_of_their_mean_size": 15.4}, "CCSD(T) against ωB97M-V": {"on_each_member's_sign": {"agree": 4, "disagree": 0}, "on_each_pair's_order": {"agree": 6, "disagree": 0}, "mean_difference": -0.0925, "mean_absolute_difference_as_percent_of_the_mean_size": 11.8, "mean_absolute_difference_in_changes_between_members_as_percent_of_their_mean_size": 24.8}}}, {"quantity": "the peak of the total cross section for ionisation by electrons, in Å²", "methods_and_checks": ["The binary-encounter-Bethe (BEB) model, on PySCF's Hartree–Fock orbitals with its threshold moved to DFT's ionisation energy, or on G₀W₀'s levels from ωB97X-D3(BJ). Both have core potentials beyond Ne. On 1 measured peak cross section of a transition metal's compound, BEB on Hartree–Fock's levels is off by 0.30 Å² (2.0%), but that is too few to judge."], "members": [{"member": "TiEt", "BEB on Hartree–Fock's levels": 10.8, "BEB on G₀W₀'s levels": 12.3}, {"member": "TiEtCl", "note": "TiEtCl has 1 further Ti–H contact at a bonding distance (2.10 Å).", "BEB on Hartree–Fock's levels": 13.0, "BEB on G₀W₀'s levels": 14.3}, {"member": "TiEtCl2", "note": "TiEtCl2 has 1 further Ti–C contact at a bonding distance (2.44 Å) and 1 further Ti–H contact at a bonding distance (2.06 Å).", "BEB on Hartree–Fock's levels": 14.9, "BEB on G₀W₀'s levels": 16.7}, {"member": "TiEtCl3", "BEB on Hartree–Fock's levels": 17.2, "BEB on G₀W₀'s levels": 19.6}], "agreement": {"BEB on G₀W₀'s levels against BEB on Hartree–Fock's levels": {"on_each_member's_sign": {"agree": 4, "disagree": 0}, "on_each_pair's_order": {"agree": 6, "disagree": 0}, "mean_difference": 1.75, "mean_absolute_difference_as_percent_of_the_mean_size": 12.5, "mean_absolute_difference_in_changes_between_members_as_percent_of_their_mean_size": 17.1}}}, {"quantity": "the mean static electronic polarisability, in Å³", "methods_and_checks": ["ωB97M-V without its VV10 term, in PySCF, with all electrons in x2c-TZVPPall and diffuse functions. The polarisability is the electronic part alone, from the dipole in small static fields. The check that follows covers only the members that are marked as within it. On 16 measured polarisabilities (of hydrides, halides, three metallocenes and OsO4), ωB97M-V is off by a mean of 0.31 Å³ (3.6%), which passes the limit of 6% that was set beforehand, as do its trends."], "members": [{"member": "TiEt", "ωB97M-V": 18.9}, {"member": "TiEtCl", "note": "TiEtCl has 1 further Ti–H contact at a bonding distance (2.10 Å).", "ωB97M-V": 12.5}, {"member": "TiEtCl2", "note": "TiEtCl2 has 1 further Ti–C contact at a bonding distance (2.44 Å) and 1 further Ti–H contact at a bonding distance (2.06 Å).", "ωB97M-V": 13.2}, {"member": "TiEtCl3", "ωB97M-V": 15.7}]}]}